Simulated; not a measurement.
{"formula": "V5CrMn6", "space_group": "Immm", "property": "relaxed structure and formation energy", "method": {"name": "r²SCAN", "program": "dft", "known_error": "On magnetic metals in our tests, it missed measured formation enthalpies by 0.08 eV per atom and volumes by 2% on average. Its competing phases and elements may have used any of our builds. Put on one zero, their energies agreed within 0.13 meV per atom in nine of ten, but about one magnetic run in fifty ended in another state."}, "notes": ["A learned potential took the relaxation's first steps, and DFT finished it. No distortion of lower symmetry was looked for, except any that an order of spins or orbitals brings, so the crystal may be unstable against one.", "The hull is built from a list of measured and predicted phases of these elements, in the same method. Most of those were relaxed by a learned potential and then loosely by DFT, which in a few left the potential's cell as it was.", "In our tests the cohesive energies of 22 transition metals missed by 0.4 eV per atom on average, and a compound carries its elements' errors in proportion.", "The states at the Fermi level are averaged over about 0.1 eV.", "A label such as V1 counts that element's sites, in the structure's order.", "The formation energy is relative to bcc V, antiferromagnetic bcc Cr and antiferromagnetic δ-Mn (lower in r²SCAN than its usual form).", "Our list of phases has no other structure of this formula, so none was compared.", "r²SCAN puts the magnetic metals Cr, Fe and Co too low in energy beside many of their compounds, so one that has been made can seem unstable, most of all where that element is among its competing phases. In our tests, the formation energies of CoSb, Co₂P, Zr₂Co, HfCo₂, FeGe, FeSi and Cr₃Si lay about 0.1 to 0.2 eV per atom above measured ones, but those of Pt's alloys with Cr or Fe (CrPt₃, FePt, FePt₃ and Fe₃Pt) lay about as far below.", "r²SCAN can give a metal moments that are too large, or that the real one lacks, and can choose the wrong order.", "r²SCAN's large moments on V made several metals' volumes over 5% too large in our tests."], "structure": {"cell": {"a": 4.235, "b": 6.004, "c": 12.709}, "sites": [["V", "2a", 0, 0, 0], ["V", "4i", 0, 0, 0.3353], ["V", "4j", 0.5, 0, 0.1671], ["Cr", "2d", 0.5, 0, 0.5], ["Mn", "4h", 0, 0.2532, 0.5], ["Mn", "8l", 0, 0.2485, 0.1677]], "relaxed_in": "r²SCAN", "before_relaxation": {"source": "a calculated one from the Alexandria database", "space_group": "Immm", "cell": {"a": 4.057, "b": 5.732, "c": 12.131}, "sites": [["V", "2a", 0, 0, 0], ["V", "4i", 0, 0, 0.335], ["V", "4j", 0.5, 0, 0.1673], ["Cr", "2d", 0.5, 0, 0.5], ["Mn", "4h", 0, 0.2485, 0.5], ["Mn", "8l", 0, 0.2509, 0.1657]]}}, "values": {"formation_energy_eV_per_atom": -0.199, "energy_above_hull_meV_per_atom": 0, "cohesive_energy_eV_per_atom": 4.05, "band_gap_eV": 0.0, "states_at_fermi_level_per_eV_per_atom": 0.48, "unenhanced_sommerfeld_coefficient_mJ_per_K2_per_mol_of_atoms": 1.13, "density_g_per_cm3": 6.54, "volume_Å3_per_atom": 13.46, "magnetic_order": "ferrimagnetic", "kind_of_order_is_decided_in_this_method": true, "net_moment_μB_per_formula_unit": 1.39, "dimensions_of_bonding": 3, "is_polar": false, "nearest_neighbours_Å": {"V–Mn": 2.58, "Cr–Mn": 2.61}, "neighbours": {"V1": "8 Mn (4 at 2.58 and 4 at 2.60 Å), 4 V at 3.00 Å and 2 Cr at 3.00 Å", "V2": "8 Mn (2 at 2.59 and 6 at 2.60 Å), 2 Cr at 2.98 Å and 4 V (2 at 3.00 and 2 at 3.01 Å)", "V3": "8 Mn at 2.59 Å and 6 V (4 at 3.00 and 2 at 3.01 Å)", "Cr": "8 Mn at 2.61 Å and 6 V (4 at 2.98 and 2 at 3.00 Å)", "Mn1": "6 V (2 at 2.58 and 4 at 2.59 Å), 2 Cr at 2.61 Å and 6 Mn (1 at 2.96, 4 at 3.00 and 1 at 3.04 Å)", "Mn2": "7 V (3 at 2.59 and 4 at 2.60 Å), 1 Cr at 2.61 Å and 6 Mn (3 at 2.98, 2 at 3.00 and 1 at 3.02 Å)"}, "lowest_mixture_of_other_formulas": [{"formula": "VMn", "space_group": "Pm-3m", "share_of_atoms": 0.667, "formation_energy_eV_per_atom": -0.224, "structure_is_from": "the Materials Project"}, {"formula": "VMn2", "space_group": "I4/mmm", "share_of_atoms": 0.25, "formation_energy_eV_per_atom": -0.161, "structure_is_by_analogy": true}, {"formula": "Cr", "share_of_atoms": 0.083}], "energy_above_that_mixture_meV_per_atom": -10}, "run_times": {"relaxation_and_ground_state": ["The learned potential PET-OMat, first guess at the structure, which DFT may not use (12 atoms): 10 s on 4 vCPUs (AMD EPYC).", "r²SCAN single point (12 atoms, 64 k-points, spin-polarised): 71 s on 4 vCPUs (Intel Xeon).", "r²SCAN relaxation, 3 runs (spin-polarised): from 28 s (12 atoms, 540 k-points, 4 steps) to 31 s (24 atoms, 150 k-points, 8 steps) on 16 vCPUs, summing to 90 s.", "r²SCAN single point, 43 runs (12 atoms, 192 k-points, spin-polarised, light settings): 23 to 98 s each on 4 vCPUs (Intel Xeon), summing to 42 min.", "r²SCAN single point, 26 runs (spin-polarised): from 9 s to 67 s (both of those: 12 atoms, 192 k-points, light settings) on 16 vCPUs, summing to 12 min.", "r²SCAN single point with band energies (12 atoms, 540 k-points, bands at 210 k-points, spin-polarised): 35 s on 16 vCPUs (Intel Xeon).", "Together these used 6.6 vCPU-hours."]}}